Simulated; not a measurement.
{"formula": "CsPt2Se3", "space_group": "R-3m", "property": "electronic permittivity and Born charges", "method": {"name": "HSE06 perturbation theory, with the ions held, on the structure from r²SCAN+rVV10", "program": "dft", "known_error": "In our tests of HSE06 on 19 crystals without moments, the electronic permittivity was typically 2% from the measured one, and at worst 35% too low."}, "notes": ["Those differ slightly, which adds to the error of any difference between the runs, and can by itself fail a check.", "The indices and the reflectance, at normal incidence, hold well below the gap and above the vibrations, and the polarisability is by Clausius and Mossotti's relation. A single permittivity is a mean over directions, and the single index and the reflectance follow from the mean electronic permittivity. The principal indices are listed lowest first, and the birefringence is their spread.", "Tensors have x along a and y in the plane of a and b, and a Born tensor is that of the atom at its site's listed position, with a row for each direction of the field. An element's sites are numbered in the structure's order.", "The structure's stability wasn't tested in HSE06.", "The values leave out spin–orbit coupling.", "The remaining notes are on the crystal's structure and ground state.", "The gap in r²SCAN+rVV10 is typically 20 to 30% too narrow, by our tests.", "With spin–orbit coupling a gap in r²SCAN+rVV10 is usually too narrow, so it needn't be nearer the real one than the gap without."], "caution": "Some of these results are doubtful; see the notes after them.", "values": {"electronic_permittivity": 7.64, "refractive_index": 2.76, "principal_refractive_indices": [2.034, 3.065, 3.065], "birefringence": 1.031, "reflectance_below_the_gap": 0.22, "electronic_polarisability_Å3_per_formula_unit": 27.5, "electronic_permittivity_tensor": [[9.4, 0, 0], [0, 9.4, 0], [0, 0, 4.14]], "born_charges_e": [{"site": "Cs", "mean": 1.41, "tensor": [[1.15, 0, 0], [0, 1.15, 0], [0, 0, 1.92]]}, {"site": "Pt1", "mean": 1.68, "tensor": [[2.65, 0, 0], [0, 2.65, 0], [0, 0, -0.25]]}, {"site": "Pt2", "mean": 0.28, "tensor": [[1.49, 0, 0], [0, -0.28, -0.89], [0, -0.65, -0.36]]}, {"site": "Se", "mean": -0.89, "tensor": [[-1.24, 0.19, -0.07], [0.19, -1.02, 0.04], [0.12, -0.07, -0.42]]}]}, "structure": {"cell": {"a": 7.399, "c": 21.166}, "sites": [["Cs", "6c", 0, 0, 0.1995], ["Pt", "3a", 0, 0, 0], ["Pt", "9e", 0.5, 0, 0], ["Se", "18h", 0.1624, 0.8376, 0.6075]], "relaxed_in": "r²SCAN+rVV10", "starting_structure": "a calculated one from the Materials Project"}, "ground_state": {"method": "r²SCAN+rVV10", "program": "dft", "energy_above_hull_meV_per_atom": 0, "magnetic_order": "none"}, "notes_on_the_results": {"notes": ["The field's first k-mesh was too coarse, so HSE06's response is from a finer one.", "Where the gap without exact exchange is narrow or closed, as it is here, HSE06's electronic permittivity can be far off."]}, "run_times": {"this_property": ["HSE06 single point (12 atoms, 25 k-points): 12 s on 16 vCPUs (AMD EPYC).", "HSE06 DFPT permittivity and Born charges with their ground state (12 atoms, 25 k-points): 8.6 min on 32 vCPUs (AMD EPYC).", "r²SCAN DFPT permittivity and Born charges with their ground state (12 atoms, 25 k-points): 56 s on 16 vCPUs (AMD EPYC).", "r²SCAN DFPT permittivity and Born charges with their ground state (12 atoms, 108 k-points, further k-points of its own for the field's response): 61 s on 16 vCPUs (AMD EPYC).", "HSE06 DFPT permittivity and Born charges with their ground state (12 atoms, 100 k-points, further k-points of its own for the field's response): 3.4 min on 32 vCPUs (AMD EPYC).", "Together these used 7.0 vCPU-hours."]}}